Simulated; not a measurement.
{"formula": "BaAg3", "space_group": "Pnma", "property": "Bader charges", "method": {"name": "r²SCAN, with Bader's analysis of the density", "program": "our DFT code", "known_error": "In our tests on over 100 crystals, our DFT code's and VASP's mean charges of an element differed by 0.01 e in the median, and by about 0.3 e at most, in perchlorates, where our DFT code's match a calculation with all the electrons."}, "notes": ["Sites are numbered by element in the order of the structure's list, and are given only where an element's atoms differ by 0.05 e or more.", "A Bader charge is not an oxidation state: in a salt it's usually smaller, and in an alloy it also counts how the atoms share the space.", "Our own script averages the atoms' charges, and gives any maximum of the density on a bond between two like atoms of a non-metal or metalloid to those atoms.", "Electrons between the atoms, as in an electride, count as an atom's unless the density has a maximum there."], "structure": {"cell": {"a": 8.398, "b": 7.701, "c": 6.297}, "sites": [["Ba", "4c", 0.029, 0.25, 0.1225], ["Ag", "4c", 0.3641, 0.25, 0.8513], ["Ag", "8d", 0.157, 0.0635, 0.5811]], "relaxed_in": "r²SCAN", "starting_structure": "a calculated one from the Alexandria database"}, "values": {"mean_charges_e": {"Ba": 1.25, "Ag": -0.42}, "charges_of_unlike_sites_e": {"Ag1": -0.37, "Ag2": -0.44}, "mean_basin_volumes_Å3": {"Ba": 28.0, "Ag": 24.6}}, "ground_state": {"method": "r²SCAN", "program": "our DFT code", "energy_above_hull_meV_per_atom": 27, "magnetic_order": "none"}, "run_times": {"this_property": ["Our DFT code, r²SCAN single point with Bader charges (16 atoms, 240 k-points): 42 s on 16 vCPUs (Intel Xeon)."]}}